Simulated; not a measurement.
{"formula": "ScTiGa", "space_group": "P4/nmm", "property": "a calculation that gave no result", "of": {"calculation": "magnetocrystalline anisotropy", "settings": {"functional": "r2SCAN", "self-consistent": false}}, "method": {"name": "magnetocrystalline anisotropy, for the crystal as relaxed in r²SCAN", "program": "dft"}, "notes": ["The remaining notes are on the crystal's structure and ground state.", "r²SCAN can give a metal moments that are too large, or that the real one lacks, and can choose the wrong order."], "structure": {"origin_choice": 2, "cell": {"a": 3.916, "c": 7.47}, "sites": [["Sc", "2c", 0.25, 0.25, 0.3463], ["Ti", "2a", 0.75, 0.25, 0], ["Ga", "2c", 0.25, 0.25, 0.7394]], "relaxed_in": "r²SCAN", "starting_structure": "a calculated one from the Alexandria database"}, "ground_state": {"method": "r²SCAN", "program": "dft", "energy_above_hull_meV_per_atom": 10, "magnetic_order": "ferromagnetic"}, "notes_on_the_results": {"notes": ["The anisotropy is not settled, since the spins' response to spin–orbit coupling could not be solved."]}, "run_times": {"this_calculation": ["r²SCAN single point with force-theorem magnetic anisotropy, stopped by an error (6 atoms, 432 k-points, spin-polarised): 19 s on 16 vCPUs (AMD EPYC)."]}}